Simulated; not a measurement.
{"formula": "CrP4", "space_group": "C2/c", "property": "sound speeds, the Debye temperature, and rough estimates of the thermal conductivity", "method": {"name": "Christoffel's equation for sound, starting from the crystal as relaxed in revPBE+D3", "program": "dft", "run_in": "revPBE+D3", "by_quantity": ["Debye temperature, longitudinal speed of sound, transverse speed of sound: revPBE+D3, from the elastic constants"], "in_general": "The elastic constants, from strained cells in the ground state's own method, give the speeds and the Debye temperature. Cahill's model gives the conductivity of a glass, and Slack's formula a rough one for the crystal, with no scattering calculated and the anharmonicity guessed from Poisson's ratio. In our test on 51 measured crystals, with r²SCAN's elastic constants, Slack's was typically off by a factor of 2.6, either way. The ground state's own program gives the stresses. Our own scripts fit the elastic constants to them, and apply the published formulas."}, "values": {"longitudinal_sound_speed_of_a_polycrystal_in_km/s": 8.55, "shear_sound_speed_of_a_polycrystal_in_km/s": 5.33, "Debye_mean_of_the_sound_speeds_in_km/s": 5.79, "highest_sound_speed_in_any_direction_in_km/s": 9.94, "lowest_sound_speed_in_any_direction_in_km/s": 4.35, "acoustic_impedance_of_a_polycrystal_in_MRayl": 35.6, "Debye_temperature_from_the_elastic_constants_in_K": 714, "least_lattice_thermal_conductivity_at_300_K_by_Cahill's_model_in_W/(m_K)": 1.37, "lattice_thermal_conductivity_at_300_K_by_Slack's_formula_in_W/(m_K)": null}, "structure": {"cell": {"a": 5.109, "b": 10.552, "c": 5.538, "beta": 109.9}, "sites": [["Cr", "4e", 0, 0.0572, 0.25], ["P", "8f", 0.2265, 0.2853, 0.807], ["P", "8f", 0.2266, 0.4082, 0.3252]], "relaxed_in": "revPBE+D3", "starting_structure": "a calculated one from the Materials Project"}, "notes_on_the_results": {"notes": ["Sound, from the elastic constants by the DFT code's revPBE+D3: in a polycrystal 8.55 km/s lengthwise and 5.33 in shear, from a bulk modulus of 146 GPa, a shear modulus of 118 GPa and a density of 4.16 g/cm³. Its acoustic impedance is 35.6 MRayl.", "The three waves' speeds in km/s are 9.36, 6.61 and 4.70 along a; 8.98, 6.61 and 4.37 along b; 7.81, 5.06 and 4.80 along c. Over all directions they range from 4.35 to 9.94.", "Debye temperature: 714 K, from a mean speed of 5.79 km/s, which is over the single crystal's directions and weights the slowest waves most.", "Cahill's model gives 1.37 W/(m K) at 300 K for the conductivity that its lattice would have as a glass, which is roughly the least that it could have.", "In revPBE+D3 it is a metal, whose electrons carry and scatter heat, so Slack's estimate is left out."]}, "run_times": {"this_calculation": ["revPBE+D3 relaxation in a fixed cell for the elastic constants, 8 runs (10 atoms, 2,028 k-points): from 28 s (4 steps) to 2.5 min (6 steps) on 16 vCPUs, summing to 10 min."]}}